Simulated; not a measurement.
{"formula": "MgPd6Au2", "space_group": "C2/m", "property": "Mössbauer parameters", "of": {"nucleus": "197Au"}, "method": {"name": "r²SCAN", "program": "dft", "known_error": "Those of linear gold(I) were 11 to 38% too small, and those of square-planar gold(III) up to 1.9 mm/s off, most of all where the measured one is near zero."}, "notes": ["Spin–orbit coupling is left out, which can move the gradients at and beside Au. In our tests it moved some heavy elements' by next to nothing, and Bi's in Bi₂Se₃ by over half."], "caution": "The crystal's structure or ground state is in some doubt; see the notes after the results.", "values": {"sites": {"Au": {"isomer_shift_mm_per_s": null, "quadrupole_splitting_mm_per_s": -0.64, "Vzz_1e21_V_per_m2": -6.07, "asymmetry": 0.04, "Vzz_axis": "at 41° to its shortest bond (to Pd)"}}}, "structure": {"cell": {"a": 8.826, "b": 3.974, "c": 8.381, "beta": 107.47}, "sites": [["Mg", "2a", 0, 0, 0], ["Pd", "4i", -0.0001, 0, 0.3327], ["Pd", "4i", 0.3344, 0, 0.1107], ["Pd", "4i", 0.3347, 0, 0.4448], ["Au", "4i", 0.3323, 0, 0.7772]], "relaxed_in": "r²SCAN", "starting_structure": "a calculated one from the Alexandria database"}, "ground_state": {"method": "r²SCAN", "program": "dft", "energy_above_hull_meV_per_atom": 8, "magnetic_order": "none"}, "notes_on_the_results": {"notes": ["The parameters are for atoms at rest. Velocities are for the γ ray of 77.3 keV. The splitting has the sign of eQVzz, for the ground level's tabulated quadrupole moment Q of +547 mb (Stone, IAEA, INDC(NDS)-0833, 2021).", "At Au the isomer shift comes out as +1.86 mm/s.", "By Löwdin's projections in the DFT code, Au's d orbitals hold 9.75 electrons, and dxy + dx²−y² − (dxz + dyz)/2 − dz² is +0.01, with z along the axis of Vzz. These counts move charge from anions to cations, so they compare only between sites with like neighbours, and to about 0.03 electron. A positive imbalance makes Vzz more positive, but uneven p orbitals, which aren't counted, often outweigh it.", "The isomer shift is against a source in Pt, from the density at the nucleus by a straight line that is fitted to the measured shifts of 12 sites. It misses those by nearly a fifth of their range, so the shift isn't given as a value.", "The remaining notes are on the crystal's structure and ground state.", "The crystal lies 8 meV per atom above another structure of this formula, one from Alexandria in space group P4_2/mnm."]}, "run_times": {"this_property": ["r²SCAN single point with electric field gradients (9 atoms, 3,072 k-points): 56 s on 16 vCPUs (Intel Xeon).", "r²SCAN single point with electric field gradients on a coarser k-mesh as a check (9 atoms, 1,512 k-points): 49 s on 16 vCPUs (Intel Xeon).", "r²SCAN single point (9 atoms, 675 k-points): 22 s on 16 vCPUs (AMD EPYC).", "Together these used 34 vCPU-minutes."]}}